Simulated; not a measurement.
{"formula": "TiH2", "space_group": "Fm-3m", "property": "relaxed structure and ground state", "method": {"name": "PBE0", "program": "dft", "in_general": "The crystal is relaxed with density functional theory in a plane-wave PAW code, using PBE0, a hybrid functional with a quarter of exact exchange, with spin. DFT starts from a learned potential's guess (PET-MAD or PET-OMat) where that lies near the starting structure, and from the starting structure too where the guess goes far. A few collinear magnetic orders are tried wherever a moment survives, and the relaxation keeps the starting symmetry unless such an order lowers it. All this is at 0 K, for perfectly ordered crystals, without zero-point energy, spin–orbit coupling, a Hubbard U or long-range dispersion forces. Here r²SCAN relaxes each crystal first and searches its magnetic orders. PBE0 then relaxes it again on a coarser k-mesh, and its energy is corrected to the usual mesh by the change that r²SCAN shows between the two. In HSE06, where we tested it, that leaves an error of about 2 meV per atom in an insulator, and up to 20 in a metal. Where both functionals give a crystal no moments and a gap of over 0.15 eV, and r²SCAN shows that the coarser mesh displaces its structure, that is corrected in the same way."}, "notes": ["PBE0 began from r²SCAN's result, and ran on a coarser k-mesh. Its energy is corrected to the usual mesh by the change that r²SCAN shows between the two, which in a metal leaves it uncertain by 5 to 20 meV per atom."], "structure": {"cell": {"a": 4.378}, "sites": [["Ti", "4a", 0, 0, 0], ["H", "8c", 0.25, 0.25, 0.25]], "relaxed_in": "PBE0", "starting_structure": "a calculated one from the Materials Project", "before_relaxation": {"space_group": "Fm-3m", "cell": {"a": 4.409}, "sites": [["Ti", "4a", 0, 0, 0], ["H", "8c", 0.25, 0.25, 0.25]]}}, "values": {"volume_Å3_per_atom": 6.99, "density_g_per_cm3": 3.95, "band_gap_eV": 0.0, "magnetic_order": "ferromagnetic", "net_spin_moment_μB_per_formula_unit": 0.3, "largest_atomic_spin_moment_μB": 0.18}, "measured": ["Measured at an unlisted temperature, in space group I4/mmm: a = 3.193 Å and c = 4.267 Å (Yakel, Acta Crystallographica 11, 46, 1958; COD 2310984). That crystal had deuterium in place of hydrogen. The relaxed volume is 3.6% smaller. The relaxed crystal is more symmetric than the measured one: its cell's shape differs by strains of up to 3.8%."], "notes_on_the_results": {"notes": ["Relaxed TiH₂: space group Fm-3m, 3 atoms in the primitive cell, 6.99 Å³ per atom, 3.95 g/cm³", "Neighbours: Ti has 8 H at 1.90 Å and 12 Ti at 3.10 Å [TiH₈ cube]. H has 4 Ti at 1.90 Å.", "Formation energy: −0.526 eV per atom, from ω-Ti (space group P6/mmm; PBE0 puts this form 12 meV per atom lower than hcp Ti) and H₂ molecules.", "Magnetism: ferromagnetic, with a net moment of 0.30 μB per formula unit (μ₀M = 0.167 T). The moments within atomic spheres, whose radii are about 0.4 of each atom's shortest bond and so grow with it, are Ti 0.18 μB. This order is the lowest that a search in r²SCAN found from four collinear starts. In r²SCAN itself, the best order with opposed spins lies 2.1 meV per Ti above parallel spins.", "r²SCAN had relaxed the crystal to 7.13 Å³ per atom.", "Band gap (PBE0): none, so it is a metal."]}, "run_times": {"this_calculation": ["The learned potential PET-MAD, first guess at the structure, which DFT may not use (3 atoms): 11 s on 4 vCPUs (AMD EPYC).", "r²SCAN single point, 11 runs: from 2 s (3 atoms, 432 k-points, spin-polarised) to 3 s (3 atoms, 21×21×21 k-mesh) on 4 vCPUs (AMD EPYC), summing to 28 s.", "r²SCAN relaxation, 3 runs (3 atoms): from 4 s (12×12×12 k-mesh, spin-polarised, 5 steps) to 7 s (21×21×21 k-mesh, spin-polarised, 4 steps) on 4 vCPUs (AMD EPYC), summing to 15 s.", "PBE0 single point, 4 runs (3 atoms, 10×10×10 k-mesh): from 9 s to 2.5 min (spin-polarised) on 16 vCPUs, summing to 3.4 min.", "PBEsol+U single point, 2 runs (3 atoms, 5×5×5 k-mesh, spin-polarised): 2 to 3 s each on 4 vCPUs (AMD EPYC).", "PBEsol+U search for the lowest filling of the orbitals (3 atoms, 5×5×5 k-mesh, spin-polarised, light settings): 1 s on 4 vCPUs (AMD EPYC).", "PBE0 single point, with its SCF unconverged (3 atoms, 10×10×10 k-mesh, spin-polarised): 9 s on 16 vCPUs (Intel Xeon).", "PBE0 relaxation, 2 runs (3 atoms, 10×10×10 k-mesh, 4 steps): 32 s and 95 s (spin-polarised) on 16 vCPUs (AMD EPYC).", "Together these used 95 vCPU-minutes."]}}